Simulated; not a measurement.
{"series": "Ta through openings in monolayer 1T-SnS₂", "what_changes": "the opening", "about": "These values are gathered from the members' own records, and the series may have further members that aren't given here. A pair of members is compared in the methods that have both. The methods disagree on it if two put it in opposite orders, each by more than any stated margin, and it's otherwise too close to tell if one is within that margin. Signs are counted likewise. A percentage is null where the mean size is within the margin. Agreement between methods doesn't show that they're right.", "quantities": [{"quantity": "the barrier for one neutral atom to pass through, from where it lands on the upper face (0 where it falls into the opening; a low one can hide a deep trap, as it leaves out the energy to get away), in eV", "methods_and_checks": ["Plane-wave PAW DFT in our DFT code, on a neutral, free-standing sheet. r²SCAN+rVV10 (in TaS₂ and NbS₂, rev-vdW-DF2) relaxed the minima and paths, which the learned potential PET-MAD-S 1.6 proposed, and the other functionals are single points at its structures. The barriers are unchecked, as we found no measured one for a metal's passage through a known opening. Against related measurements, mostly on supported sheets or bulk crystals, r²SCAN+rVV10 missed two of our marks. Taking a top under the free atom's energy plus 0.3 eV as passable, it gave 4 of 5 reported outcomes (3 of them inferred with DFT's help), but not the only one that was blocked, Au at bilayer silica. For K on graphene it gave a binding 46% (0.46 eV) stronger, and a height just over 7% lower, than those on graphite, against marks of 25% and 7%. It met our marks on 6 bond lengths in graphene's holes (1.2% off on average; 4 are EXAFS fits of N-doped carbon powders) and on adatoms' sites and magnetism (5 of 6 right, but not Co's site). The search can miss a lower path or minimum. A second one, with other random starts and twice the effort, moved 5 of 58 random cases' barriers by over 0.1 eV: one down by 0.4 eV (53%), and four up by 8 to 14%. Another learned potential led DFT to a barrier over 0.1 eV lower in 2 of 27 (by 4 to 5%), and to such a deeper minimum in 1 of 28 (by 7% of its binding). Cells about twice as large moved 10 barriers by 0.05 eV on average (1.5% of their mean, but 45% of the smallest), and their binding energies by up to 7%, though the cases that depend most on the k-mesh weren't among them. In 4 cases VASP, on the same structures, differed by up to 0.02 eV in the barrier (at most 8%) and up to 0.13 eV in the binding energy (29% of that one)."], "members": [{"member": "no defect", "note": "A trap lies on the path, out of which the atom has to climb about 3.9 eV in r²SCAN+rVV10, more than the barrier from above. The finer k-mesh moved r²SCAN+rVV10's barrier from 1.42 to 1.99 eV, so it probably depends on the cell's size too.", "r²SCAN+rVV10": 1.99, "HSE06+rVV10": 1.92, "rev-vdW-DF2": 1.55, "RPBE": 1.83}, {"member": "one S vacancy in the upper face", "note": "A trap lies on the path, out of which the atom has to climb about 1.4 eV in r²SCAN+rVV10, more than the barrier from above. The finer k-mesh moved r²SCAN+rVV10's binding energy from 9.35 to 9.02 eV, so it probably depends on the cell's size too. The finer k-mesh moved r²SCAN+rVV10's barrier from 0.22 to 0.33 eV, so it probably depends on the cell's size too.", "r²SCAN+rVV10": 0.33, "HSE06+rVV10": 0.4, "rev-vdW-DF2": 0.15, "RPBE": 0.09}, {"member": "two S vacancies, one in each face and as close as they can be", "note": "A trap lies on the path, out of which the atom has to climb about 2.2 eV in r²SCAN+rVV10, more than the barrier from above.", "r²SCAN+rVV10": 0.96, "HSE06+rVV10": 0.92, "rev-vdW-DF2": 0.76, "RPBE": 0.59}], "agreement": {"margin": 0.1, "all methods": {"on_each_member's_sign": {"agree": 2, "disagree": 0, "too_close_to_tell": 1}, "on_each_pair's_order": {"agree": 3, "disagree": 0}}, "HSE06+rVV10 against r²SCAN+rVV10": {"on_each_member's_sign": {"agree": 3, "disagree": 0}, "on_each_pair's_order": {"agree": 3, "disagree": 0}, "mean_difference": -0.0133, "mean_absolute_difference_as_percent_of_the_mean_size": 5.5, "mean_absolute_difference_in_changes_between_members_as_percent_of_their_mean_size": 8.4}, "rev-vdW-DF2 against r²SCAN+rVV10": {"on_each_member's_sign": {"agree": 3, "disagree": 0}, "on_each_pair's_order": {"agree": 3, "disagree": 0}, "mean_difference": -0.273, "mean_absolute_difference_as_percent_of_the_mean_size": 25.0, "mean_absolute_difference_in_changes_between_members_as_percent_of_their_mean_size": 15.7}, "RPBE against r²SCAN+rVV10": {"on_each_member's_sign": {"agree": 2, "disagree": 0, "too_close_to_tell": 1}, "on_each_pair's_order": {"agree": 3, "disagree": 0}, "mean_difference": -0.257, "mean_absolute_difference_as_percent_of_the_mean_size": 23.5, "mean_absolute_difference_in_changes_between_members_as_percent_of_their_mean_size": 12.7}}}, {"quantity": "the atom's binding energy in the deepest minimum that was found at the opening with the sheet's atoms in their places, from the free atom (positive where it binds), in eV", "methods_and_checks": ["Plane-wave PAW DFT in our DFT code, on a neutral, free-standing sheet. r²SCAN+rVV10 (in TaS₂ and NbS₂, rev-vdW-DF2) relaxed the minima and paths, which the learned potential PET-MAD-S 1.6 proposed, and the other functionals are single points at its structures. The barriers are unchecked, as we found no measured one for a metal's passage through a known opening. Against related measurements, mostly on supported sheets or bulk crystals, r²SCAN+rVV10 missed two of our marks. Taking a top under the free atom's energy plus 0.3 eV as passable, it gave 4 of 5 reported outcomes (3 of them inferred with DFT's help), but not the only one that was blocked, Au at bilayer silica. For K on graphene it gave a binding 46% (0.46 eV) stronger, and a height just over 7% lower, than those on graphite, against marks of 25% and 7%. It met our marks on 6 bond lengths in graphene's holes (1.2% off on average; 4 are EXAFS fits of N-doped carbon powders) and on adatoms' sites and magnetism (5 of 6 right, but not Co's site). The search can miss a lower path or minimum. A second one, with other random starts and twice the effort, moved 5 of 58 random cases' barriers by over 0.1 eV: one down by 0.4 eV (53%), and four up by 8 to 14%. Another learned potential led DFT to a barrier over 0.1 eV lower in 2 of 27 (by 4 to 5%), and to such a deeper minimum in 1 of 28 (by 7% of its binding). Cells about twice as large moved 10 barriers by 0.05 eV on average (1.5% of their mean, but 45% of the smallest), and their binding energies by up to 7%, though the cases that depend most on the k-mesh weren't among them. In 4 cases VASP, on the same structures, differed by up to 0.02 eV in the barrier (at most 8%) and up to 0.13 eV in the binding energy (29% of that one)."], "members": [{"member": "no defect", "note": "In r²SCAN+rVV10 a minimum with an atom of the sheet out of its place lies 2.6 eV deeper. The finer k-mesh moved r²SCAN+rVV10's barrier from 1.42 to 1.99 eV, so it probably depends on the cell's size too.", "r²SCAN+rVV10": 7.06, "HSE06+rVV10": 6.99, "rev-vdW-DF2": 7.42, "RPBE": 6.58}, {"member": "one S vacancy in the upper face", "note": "In its deepest minimum the guest has taken the site of one Sn, which it has pushed 1.9 Å away. That minimum still counts, as that atom keeps at least half of its bonds and this is a landing. The finer k-mesh moved r²SCAN+rVV10's binding energy from 9.35 to 9.02 eV, so it probably depends on the cell's size too. The finer k-mesh moved r²SCAN+rVV10's barrier from 0.22 to 0.33 eV, so it probably depends on the cell's size too.", "r²SCAN+rVV10": 9.02, "HSE06+rVV10": 8.79, "rev-vdW-DF2": 9.49, "RPBE": 8.51}, {"member": "two S vacancies, one in each face and as close as they can be", "note": "In r²SCAN+rVV10 a minimum with an atom of the sheet out of its place lies 1.15 eV deeper.", "r²SCAN+rVV10": 7.88, "HSE06+rVV10": 7.89, "rev-vdW-DF2": 7.73, "RPBE": 6.85}], "agreement": {"margin": 0.1, "all methods": {"on_each_member's_sign": {"agree": 3, "disagree": 0}, "on_each_pair's_order": {"agree": 3, "disagree": 0}}, "HSE06+rVV10 against r²SCAN+rVV10": {"on_each_member's_sign": {"agree": 3, "disagree": 0}, "on_each_pair's_order": {"agree": 3, "disagree": 0}, "mean_difference": -0.0967, "mean_absolute_difference_as_percent_of_the_mean_size": 1.3, "mean_absolute_difference_in_changes_between_members_as_percent_of_their_mean_size": 12.2}, "rev-vdW-DF2 against r²SCAN+rVV10": {"on_each_member's_sign": {"agree": 3, "disagree": 0}, "on_each_pair's_order": {"agree": 3, "disagree": 0}, "mean_difference": 0.227, "mean_absolute_difference_as_percent_of_the_mean_size": 4.1, "mean_absolute_difference_in_changes_between_members_as_percent_of_their_mean_size": 31.6}, "RPBE against r²SCAN+rVV10": {"on_each_member's_sign": {"agree": 3, "disagree": 0}, "on_each_pair's_order": {"agree": 3, "disagree": 0}, "mean_difference": -0.673, "mean_absolute_difference_as_percent_of_the_mean_size": 8.4, "mean_absolute_difference_in_changes_between_members_as_percent_of_their_mean_size": 28.1}}}]}